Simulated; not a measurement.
{"formula": "La2RhAl3", "space_group": "P6_3/mmc", "property": "electric field gradients and quadrupole couplings", "method": {"name": "r²SCAN", "program": "dft", "known_error": "In our tests on 74 crystals, 83 quadrupole couplings of various elements lay typically 10% from the measured ones, and within 25% four times in five, though small ones can be far off."}, "notes": ["The gradients are for atoms at rest. Vzz is the tensor's principal value of largest size. A coupling is the size of eQVzz/h, for the isotope's tabulated quadrupole moment Q (Stone, IAEA, INDC(NDS)-0833, 2021)."], "caution": "Some of these results are doubtful; see the notes after them.", "values": {"sites": {"La": {"Vzz_1e21_V_per_m2": 14.4, "asymmetry": 0.0, "isotope": "139La", "quadrupole_coupling_size_MHz": 71.8, "highest_NQR_line_MHz": 15.4}, "Rh": {"Vzz_1e21_V_per_m2": 0.37, "asymmetry": 0.0}, "Al": {"Vzz_1e21_V_per_m2": -1.79, "asymmetry": 0.49, "Vzz_axis": "along c", "isotope": "27Al", "quadrupole_coupling_size_MHz": 6.33, "highest_NQR_line_MHz": 1.82}}}, "structure": {"cell": {"a": 5.802, "c": 8.734}, "sites": [["La", "4f", "1/3", "2/3", 0.0584], ["Rh", "2a", 0, 0, 0], ["Al", "6h", 0.8444, 0.6888, 0.25]], "relaxed_in": "r²SCAN", "starting_structure": "a calculated one from the Alexandria database"}, "ground_state": {"method": "r²SCAN", "program": "dft", "energy_above_hull_meV_per_atom": 28, "magnetic_order": "none"}, "notes_on_the_results": {"notes": ["By Löwdin's projections, Al's p orbital along the axis of Vzz holds 0.82 electrons, and the two across it 0.71 each on average. These counts move charge from anions to cations, so they compare only between sites with like neighbours, and to about 0.03 electron. In our tests an imbalance of under 0.2 electron followed the gradient poorly.", "At La and Rh, a coarser mesh of k-points may change the gradient by up to a quarter, or by 0.04 × 10²¹ V/m² where it is small."]}, "run_times": {"this_property": ["r²SCAN single point with electric field gradients (12 atoms, 968 k-points): 8 s on 16 vCPUs (AMD EPYC).", "r²SCAN single point with electric field gradients (12 atoms, 486 k-points): 17 s on 4 vCPUs (AMD EPYC).", "r²SCAN single point (12 atoms, 486 k-points): 23 s on 4 vCPUs (AMD EPYC).", "Together these used 4.8 vCPU-minutes."]}}